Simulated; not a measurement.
{"formula": "Sr2V0.5Sn0.5O4", "space_group": "I4/mmm", "property": "random alloy", "of": {"alloy": "Sr2V1-xSnxO4", "x": 0.5}, "method": {"name": "r²SCAN+U (U = 1 eV on V) on a special quasirandom cell of 112 atoms, at 0 K and without the entropy of mixing; the gap is HSE06's without spin–orbit coupling, from that cell's highest filled level to its lowest empty one", "program": "The DFT code, and icet 4.0 for the arrangement", "known_error": "In our tests on seven magnetic oxides of Ti or V, HSE06's gap was 0.9 to 2.2 eV wider than the measured one."}, "notes": ["The gap is that of one small arrangement, whose outermost levels may lie on a few atoms, so it can differ in a larger cell.", "In our tests two codes' mixing energies differed by up to 1.3 meV per atom, which here would be 0.04 eV in the interaction parameter.", "HSE06 can hold up the moments of an open d shell, and open a false gap in a compound that is really a metal, or make a real gap far too wide.", "r²SCAN+U can choose the wrong magnetic order for an end member, or give one to a crystal that really has none.", "The distances are means over each shared site's 6 nearest atoms."], "caution": "Some of these results are doubtful; see the notes after them.", "structure": {"cell": {"a": 3.987, "c": 12.425}, "sites": [["Sr", "4e", 0, 0, 0.3567], [{"V": 0.5, "Sn": 0.5}, "2a", 0, 0, 0], ["O", "4c", 0, 0.5, 0], ["O", "4e", 0, 0, 0.159]], "relaxed_in": "r²SCAN+U", "starting_structure": "one between the relaxed Sr2VO4 and Sr2SnO4, both begun in the structure of Sr2VO4, which is a measured one from the Crystallography Open Database"}, "values": {"band_gap_eV": 2.78, "mixing_energy_meV_per_atom": 7.6, "interaction_parameter_eV_per_shared_site": 0.213, "formation_energy_eV_per_atom": -2.858, "net_spin_moment_μB_per_atom": 0.0, "mean_sizes_of_spin_moments_in_atomic_spheres_μB": {"V": 0.79}, "density_g_per_cm3": 5.45, "volume_Å3_per_atom": 14.11, "volume_above_vegards_law_percent": 0.2, "mean_nearest_neighbour_distances_Å": {"V–O": 1.94, "Sn–O": 2.04}}, "ground_state": {"method": "r²SCAN+U", "program": "dft", "energy_above_hull_meV_per_atom": 20}, "notes_on_the_results": {"notes": ["By a learned potential, Sr2SnO4 would distort in this structure and gain 12 meV per atom. Its energy and volume leave that out, while the alloy's cell was free to distort, so the mixing energy may be too low, and the departure from Vegard's law may be the distortion's.", "Among measured and predicted phases the hull is of Sr3V2O8 (R-3m), Sr2SnO4 (P4_2/ncm), SrO (Fm-3m) and Sn, and lies 12 meV per atom below the end members in this structure, from which the mixing energy is taken.", "The cell's spins were started in the antiferromagnetic order that was found for Sr2VO4, with its ions' orbitals filled as in the end members. No other start was tried, so a lower state may exist, and a real alloy's spins may be disordered. The mixing energy is taken from each end member's own lowest state, which for Sr2SnO4 has no moments.", "A U can give moments to a compound with one d electron that really has none, as it does the metal SrVO₃, and VO₂, whose ions really pair. An end member here has similarly small moments, so the alloy's values may share that doubt.", "The structure is the supercell's average, in Sr2VO4's symmetry, and the atoms lie up to 0.27 Å from its sites. A learned potential took the relaxation's first steps, and DFT finished it.", "The formation energy is relative to fcc Sr (ferromagnetic in r²SCAN, unlike the real metal; the moments lower that metal by about 8 meV per Sr atom), grey Sn, V's fitted energy and O₂'s fitted energy."]}, "run_times": {"this_property": ["r²SCAN+U single point, 20 runs: from 5 s (7 atoms, 100 k-points, spin-polarised) to 1.9 min (14 atoms, 256 k-points, spin-polarised) on 4 vCPUs, summing to 7.6 min.", "r²SCAN+U single point (14 atoms, 144 k-points, spin-polarised, light settings): 7 s on 16 vCPUs (AMD EPYC).", "r²SCAN+U single point (14 atoms, 50 k-points, spin-polarised): 3 s on one H100 GPU.", "r²SCAN+U single point (112 atoms, 48 k-points, spin-polarised): 8.3 min on 32 vCPUs (AMD EPYC).", "r²SCAN+U search for the lowest filling of the orbitals, 5 runs (spin-polarised, light settings): from 4 s to 21 min (both of those: 14 atoms, 3×3×3 k-mesh) on 4 vCPUs, summing to 27 min.", "r²SCAN+U relaxation, 2 runs (spin-polarised): 24 s (7 atoms, 243 k-points, 7 steps) and 77 s (14 atoms, 120 k-points, 16 steps) on 4 vCPUs (Intel Xeon).", "r²SCAN+U relaxation, 2 runs (14 atoms, spin-polarised): 4 s (120 k-points, 3 steps) and 4 s (200 k-points, 6 steps) on one H100 GPU.", "r²SCAN+U relaxation, 3 runs (spin-polarised): from 17 s (14 atoms, 200 k-points, 2 steps) to 12 min (112 atoms, 18 k-points, 7 steps) on 16 vCPUs (AMD EPYC), summing to 13 min.", "r²SCAN+U single point (14 atoms, 48 k-points, spin-polarised): 49 s on 4 vCPUs (Intel Xeon Platinum 8375C).", "r²SCAN+U single point with band energies, 3 runs (14 atoms, 200 k-points, spin-polarised): from 22 s (bands at 17 k-points) to 68 s (bands at 128 k-points) on 4 vCPUs (Intel Xeon), summing to 2.1 min.", "r²SCAN+U single point with band energies, 2 runs (112 atoms, 48 k-points, spin-polarised): 11 min (bands at 37 k-points) and 16 min (bands at 53 k-points) on 32 vCPUs (AMD EPYC).", "The learned potential PET-MAD, first guess at the structure, which DFT may not use (7 atoms): 12 s on 4 vCPUs (AMD EPYC).", "r²SCAN single point, 3 runs (7 atoms): from 7 s (100 k-points, spin-polarised) to 9 s (400 k-points) on 4 vCPUs (AMD EPYC), summing to 23 s.", "r²SCAN relaxation, 2 runs (7 atoms): 8 s (75 k-points, 7 steps) and 9 s (100 k-points, 5 steps) on 4 vCPUs (AMD EPYC).", "r²SCAN single point with band energies, 2 runs (7 atoms, 400 k-points): 7 s (bands at 7 k-points) and 12 s (bands at 60 k-points) on 4 vCPUs (AMD EPYC).", "The learned potential PET-OMat, relaxations of the shaken end members, with the choice of their supercell (112 atoms): 57 s on 4 vCPUs (Intel Xeon).", "icet and the learned potential PET-OMat, search for a special quasirandom structure, and its relaxation to start DFT from (112 atoms): 60 s on 4 vCPUs (Intel Xeon).", "HSE06 single point with band energies (112 atoms, 4 k-points, bands at 2 k-points, spin-polarised): 6.9 min on 32 vCPUs (AMD EPYC).", "Together these used 29 vCPU-hours and 11 s of an H100.", "Its runs, timed or not, include those on its pure end members."]}}